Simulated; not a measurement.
{"formula": "LiRhCd2", "space_group": "Fm-3m", "property": "Bader charges", "method": {"name": "r²SCAN, with Bader's analysis of the density", "program": "our DFT code", "known_error": "In our tests on over 100 crystals, our DFT code's and VASP's mean charges of an element differed by 0.01 e in the median, and by about 0.3 e at most, in perchlorates, where our DFT code's match a calculation with all the electrons."}, "notes": ["A Bader charge is not an oxidation state: in a salt it's usually smaller, and in an alloy it also counts how the atoms share the space.", "Our own script averages the atoms' charges, and gives any maximum of the density on a bond between two like atoms of a non-metal or metalloid to those atoms.", "Electrons between the atoms, as in an electride, count as an atom's unless the density has a maximum there."], "structure": {"cell": {"a": 6.419}, "sites": [["Li", "4a", 0, 0, 0], ["Rh", "4b", 0.5, 0.5, 0.5], ["Cd", "8c", 0.25, 0.25, 0.25]], "relaxed_in": "r²SCAN", "starting_structure": "a calculated one from the Open Quantum Materials Database"}, "values": {"mean_charges_e": {"Li": 0.86, "Rh": -0.83, "Cd": -0.01}, "mean_basin_volumes_Å3": {"Li": 3.5, "Rh": 21.7, "Cd": 20.5}}, "ground_state": {"method": "r²SCAN", "program": "our DFT code", "energy_above_hull_meV_per_atom": 0, "magnetic_order": "none"}, "run_times": {"this_property": ["Our DFT code, r²SCAN single point with Bader charges (4 atoms, 15×15×15 k-mesh): 10 s on 4 vCPUs (Intel Xeon)."]}}